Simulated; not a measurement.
{"formula": "Ca2AuAs", "space_group": "Fm-3m", "property": "refractive index and optical absorption", "method": {"name": "r²SCAN with spin–orbit coupling, by independent particles, with the shift that would give HSE06's gap without the coupling, and without excitons, local fields or phonons", "program": "dft", "known_error": "In our tests it missed 15 measured gaps of compounds of Tl, Pb or Bi by 0.4 eV on average, mostly too low, and eight refractive indices were 4% too high."}, "notes": ["Each transition is smeared by 0.1 eV, which limits how well an onset is placed.", "The remaining notes are on the crystal's structure and ground state.", "The ground state's two gaps alone don't show whether spin–orbit coupling has inverted the bands.", "With spin–orbit coupling a gap in r²SCAN is usually too narrow, unless the bands are inverted, so it needn't be nearer the real one than the gap without."], "caution": "Some of these results are doubtful; see the notes after them.", "values": {"refractive_index_at_long_wavelengths": 6.49, "electronic_permittivity": 42.2, "refractive_index_at_589_nm": 3.22, "abbe_number": null, "onset_of_direct_absorption_at_1_per_μm_eV": 0.21, "onset_above_band_gap_eV": 0.16, "onset_of_direct_absorption_at_10_per_μm_eV": 0.7, "direct_absorption_at_589_nm_per_μm": 64, "efficiency_of_an_ideal_solar_cell_0.5_μm_thick_by_direct_absorption_percent": 0.1}, "structure": {"cell": {"a": 7.224}, "sites": [["Ca", "8c", 0.25, 0.25, 0.25], ["Au", "4a", 0, 0, 0], ["As", "4b", 0.5, 0.5, 0.5]], "relaxed_in": "r²SCAN", "starting_structure": "a calculated one from the Open Quantum Materials Database"}, "ground_state": {"method": "r²SCAN", "program": "dft", "energy_above_hull_meV_per_atom": 57, "magnetic_order": "none"}, "notes_on_the_results": {"notes": ["Every transition is moved down by 0.16 eV, which without the coupling would make the least direct gap 0.38 eV, as in HSE06. The coupling narrows r²SCAN's least direct gap by 0.34 eV, to 0.21 eV, which the shift makes 0.05 eV. The band gap is taken as 0.05 eV too, since the change in r²SCAN's would leave the one in HSE06 at 0.12 eV, above that direct gap.", "Up to 7 eV, the mean ε₂, smoothed, has peaks of 52 at 1.0 eV and 7.2 at 6.2 eV.", "Light of 589 nm lies above the direct gap, so the index there is the real part of a complex one, which we haven't tested and which can change fast with the wavelength. The index doesn't rise from 656 nm to 486, where it is 3.57 and 2.16, so it has no Abbe number.", "Sunlight (AM1.5G) offers 69.0 mA/cm² above the band gap of 0.05 eV, of which a film 500 nm thick on a mirror, with no reflection at its front, absorbs 68.6. With only the radiative loss of a perfect absorber with that gap, a film's efficiency would be 0.1%.", "Without the coupling, by the same functional and shift, absorption would reach 1 per μm at 0.52 eV, which is 0.14 eV above its band gap of 0.38 eV; at 589 nm the absorption would be 62 per μm and the index 3.76; a film's efficiency would be 8.7%.", "The onsets share the error of HSE06's gap. In our tests on 27 semiconductors to which it gave under 1 eV, HSE06 missed the measured gap by 0.2 eV on average.", "HSE06's own gap with the coupling is 0.15 eV, where this spectrum takes 0.05.", "The remaining notes are on the crystal's structure and ground state.", "In r²SCAN, a gap as narrow as this crystal's is often half the real one, or less."]}, "run_times": {"this_property": ["r²SCAN single point (4 atoms, 5×5×5 k-mesh): 7 s on 4 vCPUs (AMD EPYC).", "HSE06 single point with band energies (4 atoms, 6×6×6 k-mesh, bands at 2 k-points): 21 s on 16 vCPUs (AMD EPYC).", "r²SCAN+SOC single point with band energies (4 atoms, 5×5×5 k-mesh, with a search for the band edges over many further k-points): 7 s on 16 vCPUs (AMD EPYC).", "r²SCAN+SOC ground state and band symmetries (4 atoms, 4×4×4 k-mesh): 8 s on 16 vCPUs (AMD EPYC).", "r²SCAN+SOC single point with independent-particle optics (4 atoms, 7×7×7 k-mesh, 35×35×35 k-mesh for the optics, 58 empty bands): 7.0 min on 16 vCPUs (AMD EPYC).", "r²SCAN single point with independent-particle optics (4 atoms, 7×7×7 k-mesh, 35×35×35 k-mesh for the optics, 29 empty bands): 46 s on 16 vCPUs (AMD EPYC).", "r²SCAN single point with independent-particle optics (4 atoms, 6×6×6 k-mesh, 29 empty bands): 35 s on 4 vCPUs (AMD EPYC).", "Together these used 2.3 vCPU-hours."]}}